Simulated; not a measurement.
{"formula": "CaAu5Ge2", "space_group": "Immm", "property": "plasma frequency and Fermi velocity", "method": {"name": "r²SCAN", "program": "The DFT code and BoltzTraP2 26.3.1", "known_error": "In our tests on 28 metals, its plasma frequencies missed the measured ones by 13% in the median and were mostly too high, most of all in the magnets Fe and FeSn, at 1.7 and 2.6 times the measured."}, "notes": ["BoltzTraP2 interpolated the bands from 200 irreducible k-points. The sums over the Fermi surface are at 300 K, without spin–orbit coupling. The plasma frequency is Drude's, unscreened. All electrons are taken to have one mean free path λ, which isn't calculated. Correlations that make electrons heavier are left out."], "structure": {"cell": {"a": 4.275, "b": 7.26, "c": 10.308}, "sites": [["Ca", "2a", 0, 0, 0], ["Au", "2d", 0.5, 0, 0.5], ["Au", "8l", 0, 0.2012, 0.3628], ["Ge", "4j", 0.5, 0, 0.2514]], "relaxed_in": "r²SCAN", "starting_structure": "a calculated one from the Alexandria database"}, "values": {"plasma_frequency_eV": 4.81, "rms_fermi_velocity_1e5_m_per_s": 7.84, "resistivity_times_mean_free_path_1e-16_ohm_m2": 17.3, "lowest_plasma_frequency_eV": 4.74, "highest_plasma_frequency_eV": 4.87, "resistivity_times_mean_free_path_along_best_axis_1e-16_ohm_m2": 16.2, "resistivity_times_mean_free_path_along_worst_axis_1e-16_ohm_m2": 18.8}, "ground_state": {"method": "r²SCAN", "program": "dft", "energy_above_hull_meV_per_atom": 66, "magnetic_order": "none"}, "notes_on_the_results": {"notes": ["The plasma frequency is 4.87 eV along c, 4.82 along a and 4.74 along b, with a root mean square of 4.81. On their own k-mesh, these sums have 0.29 states per eV and atom at the Fermi level.", "The resistivity times λ is 16.2 × 10⁻¹⁶ Ω m² along a, 17.1 along c and 18.8 along b, with a harmonic mean of 17.3."]}, "run_times": {"this_property": ["r²SCAN single point with band energies (8 atoms, 288 k-points, bands at 98 k-points): 30 s on 4 vCPUs (AMD EPYC).", "r²SCAN single point with band energies, 2 runs (8 atoms, 288 k-points): 13 s (bands at 200 k-points) and 15 s (bands at 320 k-points) on 16 vCPUs (AMD EPYC).", "BoltzTraP2, band interpolation and Boltzmann transport, 2 runs (8 atoms, 5 bands): 18 s (200 irreducible k-points) and 21 s (98 irreducible k-points) on 4 vCPUs (AMD EPYC).", "Together these used 12 vCPU-minutes."]}}